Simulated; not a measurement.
{"formula": "CaAuF6", "space_group": "P-1", "property": "magnetic ground state among collinear orders", "method": {"name": "r²SCAN", "program": "dft", "known_error": "On insulators without a U in our tests, it told rightly whether a magnet has a net moment or is an antiferromagnet in 124 of 135, missed measured ordered moments by 0.4 μB on average, and gave an order to 9 of 22 that really have none. Its competing phases and elements may have used any of our builds. Put on one zero, their energies agreed within 0.13 meV per atom in nine of ten, but about one magnetic run in fifty ended in another state."}, "notes": ["The moments are spins alone, and a site's is that within a sphere whose radius is about 0.4 of its atom's shortest bond.", "A label such as F3 counts that element's sites, in the structure's order.", "The values with spin–orbit coupling rest on a further run, with no atom moved and the spins started along c. All the others leave it out."], "caution": "Some of these results are doubtful; see the notes after them.", "values": {"magnetic_order": "antiferromagnetic", "kind_of_order_is_decided_in_this_method": true, "net_moment_μB_per_formula_unit": 0.0, "site_moments_μB": {"Au": [0.37, -0.37], "F3": [0.19, -0.19]}, "with_spin_orbit": {"sizes_of_spin_moments_μB": {"Au": 0.36, "F": {"from": 0.02, "to": 0.19}}}, "without_it_on_the_same_k_points": {"sizes_of_spin_moments_μB": {"Au": 0.37, "F": {"from": 0.02, "to": 0.19}}}, "list_of_orders": [{"order": "the ground state's order (spins opposed in none of the Au–Au pairs at 4.22 Å, none at 5.31 Å and all at 5.63 Å)", "energy_meV_per_magnetic_atom": -19.3}, {"order": "spins opposed in none of the Au–Au pairs at 4.22 Å, all at 5.31 Å and none at 5.63 Å", "energy_meV_per_magnetic_atom": -19.2}, {"order": "spins opposed in all of the Au–Au pairs at 4.22 Å, all at 5.31 Å and all at 5.63 Å", "energy_meV_per_magnetic_atom": -19.0}, {"order": "spins opposed in all of the Au–Au pairs at 4.22 Å, none at 5.31 Å and none at 5.63 Å", "energy_meV_per_magnetic_atom": -18.9}, {"order": "parallel spins", "energy_meV_per_magnetic_atom": 0}]}, "structure": {"cell": {"a": 4.227, "b": 5.304, "c": 5.658, "alpha": 74.63, "beta": 67.7, "gamma": 78.63}, "sites": [["Ca", "1a", 0, 0, 0], ["Au", "1h", 0.5, 0.5, 0.5], ["F", "2i", 0.1829, 0.2537, 0.5595], ["F", "2i", 0.1651, 0.6805, 0.7621], ["F", "2i", 0.4662, 0.7904, 0.1515]], "relaxed_in": "r²SCAN", "starting_structure": "a calculated one from the Alexandria database"}, "ground_state": {"method": "r²SCAN", "program": "dft", "energy_above_hull_meV_per_atom": 67}, "notes_on_the_results": {"notes": ["By their coarse meshes of k-points, the list's energies can be several meV off.", "Spins are parallel out to 5.30 Å, and opposed in all of the Au–Au pairs at 5.63 Å and in all at 5.66 Å. The spins form alternating (001) layers, 5.1 Å apart.", "This is the lowest state found from nine collinear starts. The list's distances and energies, per Au, are from rougher runs with fewer k-points, on the structure relaxed from parallel spins. With the two compared states relaxed and with the full k-points, this state lies 23 meV per Au below parallel spins. The list leaves out further states, from −0.3 up.", "Without a U, the gap in r²SCAN of a compound with moments on an open d shell can be several times too narrow."]}}